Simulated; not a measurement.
{"formula": "C19H24N4O3", "space_group": "P1", "property": "orbital make-up of the electronic states", "method": {"name": "r²SCAN+rVV10, with Löwdin's projections of the states", "program": "our DFT code", "known_error": "In our tests on 61 crystals, our DFT code and VASP agreed within 0.05 eV on a centre and 1 point on a share nine times in ten, but another choice of orbitals often changes a share by 10 to 60% of itself, and typically moves a centre by 0.1 eV, or by 0.3 for an early metal's d and 0.7 for a metal's p."}, "notes": ["Our DFT code projects the states on free atoms' orbitals, made orthogonal by Löwdin's method, and our own script averages over energy, so counts and shares are approximate.", "A shell's centre is the mean energy of the middle 80% of its filled states, over all its element's atoms, and its marks are the means around their 10% and 90% points. Its count includes its share of the bonds, so a formally empty shell has one too.", "What a shell has below the lowest energy that is counted, as in the 2s bands of N, O and F, is left out, so its count can be short.", "Energies are from the valence-band top, and states are counted down to −12 eV. A shell may have gaps between its marks, so its centre is a mean and needn't be a level. Weight in a distant band can pull a mark far out, and the centre too.", "The shares of the highest filled and the lowest empty state are means over any states that are degenerate with them. Those within 0.3 eV can differ, since a flatter band nearby can outweigh that state.", "The rest of the states lies in shells that aren't named, such as most elements' outer s, or in no orbital, as between the atoms.", "The remaining notes are on the crystal's structure and ground state.", "In a crystal of molecules, the gap in r²SCAN+rVV10 was typically 35 to 45% narrower than by G₀W₀ in our tests."], "caution": "The crystal's structure or ground state is in some doubt; see the notes after the results.", "values": {"filled_shells": {"C 2p": {"electrons_per_atom": 2.7, "centre_eV": -4.75, "lower_mark_eV": -8.8, "upper_mark_eV": -1.3}, "H 1s": {"electrons_per_atom": 0.7, "centre_eV": -5.04, "lower_mark_eV": -9.2, "upper_mark_eV": -2.7}, "O 2p": {"electrons_per_atom": 4.6, "centre_eV": -3.22, "lower_mark_eV": -7.6, "upper_mark_eV": -0.7}, "N 2p": {"electrons_per_atom": 3.7, "centre_eV": -4.08, "lower_mark_eV": -9.8, "upper_mark_eV": -0.3}}, "shares_within_0.3_eV_of_the_valence_band_top_percent": {"C 2p": 51, "N 2p": 32, "O 2p": 8, "H 1s": 3, "the rest": 6}, "shares_within_0.3_eV_of_the_conduction_band_bottom_percent": {"C 2p": 67, "N 2p": 26, "O 2p": 2, "H 1s": 1, "the rest": 4}, "shares_of_the_highest_filled_state_percent": {"N 2p": 50, "C 2p": 27, "O 2p": 7, "H 1s": 3, "the rest": 13}, "shares_of_the_lowest_empty_state_percent": {"C 2p": 72, "N 2p": 23, "O 2p": 1, "H 1s": 1, "the rest": 4}}, "structure": {"cell": {"a": 5.035, "b": 5.53, "c": 15.705, "alpha": 89.55, "beta": 84.02, "gamma": 86.02}, "sites": [["C", "1a", 0, 0, 0], ["C", "1a", 0.0267, 0.1552, 0.626], ["C", "1a", 0.0718, 0.169, 0.9277], ["C", "1a", 0.1766, 0.7459, 0.1122], ["C", "1a", 0.3454, 0.5062, 0.1012], ["C", "1a", 0.2984, 0.1255, 0.8701], ["C", "1a", 0.3401, 0.8642, 0.4043], ["C", "1a", 0.3507, 0.2916, 0.804], ["C", "1a", 0.4811, 0.2647, 0.2229], ["C", "1a", 0.5363, 0.0102, 0.349], ["C", "1a", 0.5849, 0.2471, 0.7394], ["C", "1a", 0.6476, 0.1993, 0.4026], ["C", "1a", 0.6444, 0.4146, 0.6744], ["C", "1a", 0.753, 0.8397, 0.3032], ["C", "1a", 0.8701, 0.3699, 0.6164], ["C", "1a", 0.9068, 0.3778, 0.9178], ["C", "1a", 0.9518, 0.5477, 0.548], ["C", "1a", 0.9527, -0.0013, 0.6924], ["C", "1a", 0.9794, 0.5362, 0.8518], ["H", "1a", 0.0734, 0.8321, 0.7027], ["H", "1a", 0.0978, 0.3143, 0.1923], ["H", "1a", 0.1396, 0.6215, 0.5606], ["H", "1a", 0.2079, 0.1132, 0.5834], ["H", "1a", 0.1694, -0.0203, 0.4322], ["H", "1a", 0.3013, 0.4154, 0.0431], ["H", "1a", 0.2673, 0.7227, 0.3665], ["H", "1a", 0.2338, 0.8422, 0.1673], ["H", "1a", 0.3968, 0.9487, 0.0186], ["H", "1a", 0.4418, 0.778, 0.4558], ["H", "1a", 0.4316, 0.9644, 0.8735], ["H", "1a", 0.5582, 0.5369, 0.0949], ["H", "1a", 0.4869, 0.3277, 0.4299], ["H", "1a", 0.5178, 0.5806, 0.6719], ["H", "1a", 0.6696, 0.733, 0.2556], ["H", "1a", 0.7393, 0.1099, 0.4557], ["H", "1a", 0.7274, 0.4161, 0.961], ["H", "1a", 0.7978, 0.2974, 0.3643], ["H", "1a", 0.8025, 0.6996, 0.5454], ["H", "1a", 0.8305, 0.7132, 0.3498], ["H", "1a", 0.9173, 0.9366, 0.2726], ["H", "1a", 0.8574, 0.7026, 0.8424], ["H", "1a", 0.9866, 0.4615, 0.4851], ["H", "1a", 0.965, 0.7132, 0.1245], ["O", "1a", 0.3692, 0.131, 0.288], ["O", "1a", 0.7194, 0.2999, 0.2102], ["O", "1a", 0.7638, 0.9651, 0.0238], ["N", "1a", 0.1951, 0.4952, 0.7957], ["N", "1a", 0.209, 0.8965, 0.0367], ["N", "1a", 0.2901, 0.3543, 0.1752], ["N", "1a", 0.7367, 0.0414, 0.7481]], "relaxed_in": "r²SCAN+rVV10", "starting_structure": "a measured one from the Crystallography Open Database"}, "ground_state": {"method": "r²SCAN+rVV10", "program": "our DFT code", "energy_above_hull_meV_per_atom": 147, "magnetic_order": "none"}, "notes_on_the_results": {"notes": ["The remaining notes are on the crystal's structure and ground state.", "The crystal's relaxation moved far from the starting structure."]}, "run_times": {"this_property": ["Our DFT code, r²SCAN+rVV10 single point with density of states (50 atoms, 75 k-points, 440-point k-mesh for the density of states): 3.3 min on 16 vCPUs (AMD EPYC)."]}}